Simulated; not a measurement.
{"formula": "Cr3O(PO4)3", "space_group": "P2_1/m", "property": "magnetic ground state among collinear orders", "method": {"name": "r²SCAN+U (U = 1 eV on Cr)", "program": "dft", "known_error": "On oxides and halides with a U in our tests, it told rightly whether a magnet has a net moment or is an antiferromagnet in 158 of 184, missed measured ordered moments by 0.3 μB on average, and gave an order to 10 of 11 that really have none. Its competing phases and elements may have used any of our builds. Put on one zero, their energies agreed within 0.13 meV per atom in nine of ten, but about one magnetic run in fifty ended in another state."}, "notes": ["The moments are spins alone, and a site's is that within a sphere whose radius is about 0.4 of its atom's shortest bond.", "A label such as Cr1 counts that element's sites, in the structure's order.", "The polarisation is averaged over about 0.1 eV."], "caution": "Some of these results are doubtful; see the notes after them.", "values": {"magnetic_order": "ferromagnetic", "kind_of_order_is_decided_in_this_method": true, "net_moment_μB_per_formula_unit": 7.0, "magnetisation_T": 0.35, "site_moments_μB": {"Cr1": 2.31, "Cr2": 2.13, "Cr3": 1.6, "O4": -0.07, "O5": -0.05, "O6": -0.21, "O9": -0.05}, "spin_polarisation_at_fermi_level_percent": 100, "whole_band_gap_of_the_insulating_spin_eV": 3.09, "list_of_orders": [{"order": "parallel spins", "energy_meV_per_magnetic_atom": 0}, {"order": "spins opposed in none of the Cr1–Cr1 pairs at 3.11 Å, all of the Cr2–Cr3 pairs at 3.66 Å, all of the Cr2–Cr2 pairs at 4.57 Å and none of the Cr2–Cr3 pairs at 5.06 Å", "energy_meV_per_magnetic_atom": 5.0}, {"order": "spins opposed in none of the Cr1–Cr1 pairs at 3.11 Å, half of the Cr2–Cr3 pairs at 3.66 Å, all of the Cr2–Cr2 pairs at 4.57 Å and half of the Cr2–Cr3 pairs at 5.06 Å", "energy_meV_per_magnetic_atom": 14.0}, {"order": "spins opposed in all of the Cr1–Cr1 pairs at 3.11 Å, none of the Cr2–Cr3 pairs at 3.66 Å, none of the Cr2–Cr2 pairs at 4.57 Å and none of the Cr2–Cr3 pairs at 5.06 Å", "energy_meV_per_magnetic_atom": 37}]}, "structure": {"cell": {"a": 7.3, "b": 6.212, "c": 10.343, "beta": 99.59}, "sites": [["Cr", "2a", 0, 0, 0], ["Cr", "2e", 0.2304, 0.25, 0.5509], ["Cr", "2e", 0.6395, 0.25, 0.8093], ["P", "2e", 0.2621, 0.25, 0.2277], ["P", "2e", 0.2989, 0.25, 0.8738], ["P", "2e", 0.7859, 0.25, 0.5261], ["O", "2e", 0.0831, 0.25, 0.1182], ["O", "2e", 0.2012, 0.25, 0.3615], ["O", "2e", 0.347, 0.25, 0.7329], ["O", "2e", 0.5033, 0.25, 0.9472], ["O", "2e", 0.6654, 0.25, 0.6343], ["O", "2e", 0.8623, 0.25, 0.9065], ["O", "2e", 0.9915, 0.25, 0.5904], ["O", "4f", 0.1958, 0.0473, 0.9007], ["O", "4f", 0.2665, 0.5508, 0.5582], ["O", "4f", 0.3736, 0.0533, 0.2023]], "relaxed_in": "r²SCAN+U (U = 1 eV on Cr)", "starting_structure": "a calculated one from the Alexandria database"}, "ground_state": {"method": "r²SCAN+U", "program": "dft", "energy_above_hull_meV_per_atom": 72}, "notes_on_the_results": {"notes": ["By their coarse meshes of k-points, the list's energies can be several meV off.", "This is the lowest state found from 33 collinear starts. The list's distances and energies, per Cr, are from rougher runs with fewer k-points, on the structure relaxed from parallel spins. With the two compared states relaxed and with the full k-points, the best other state lies 5.3 meV per Cr higher. The list leaves out further states, from +14.6 up.", "The electrons with a U may settle in several states, and this is the lowest that a search found in this cell.", "The ground state's Fermi level lies about 0.9 eV below a gap of about 1.0 eV, with 4 holes between them for every 38 atoms. It is a half-metal, with its gap in the minority spin.", "The crystal comes out as a metal with its U, which suits insulators: a U favours moments, and an order of charges or orbitals that would open a gap can be missed."]}}